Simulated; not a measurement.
{"formula": "Ca2Pd3Ge", "space_group": "R-3m", "property": "electric field gradients and quadrupole couplings", "method": {"name": "r²SCAN", "program": "dft", "known_error": "In our tests on 74 crystals, 83 quadrupole couplings of various elements lay typically 10% from the measured ones, and within 25% four times in five, though small ones can be far off."}, "notes": ["The gradients are for atoms at rest. Vzz is the tensor's principal value of largest size. A coupling is the size of eQVzz/h, for the isotope's tabulated quadrupole moment Q (Stone, IAEA, INDC(NDS)-0833, 2021)."], "caution": "Some of these results are doubtful; see the notes after them.", "values": {"sites": {"Ca": {"Vzz_1e21_V_per_m2": 0.24, "asymmetry": 0.0, "Vzz_axis": "along c (towards a neighbouring Ca)", "isotope": "43Ca", "quadrupole_coupling_size_MHz": 0.238, "highest_NQR_line_MHz": 0.051}, "Pd": {"Vzz_1e21_V_per_m2": null}, "Ge": {"Vzz_1e21_V_per_m2": -0.05, "asymmetry": 0.0, "isotope": "73Ge", "quadrupole_coupling_size_MHz": 0.258, "highest_NQR_line_MHz": 0.043}}}, "structure": {"cell": {"a": 5.605, "c": 12.356}, "sites": [["Ca", "6c", 0, 0, 0.3717], ["Pd", "9d", 0.5, 0, 0.5], ["Ge", "3a", 0, 0, 0]], "relaxed_in": "r²SCAN", "starting_structure": "a calculated one from the Materials Project"}, "ground_state": {"method": "r²SCAN", "program": "dft", "energy_above_hull_meV_per_atom": 0, "magnetic_order": "none"}, "notes_on_the_results": {"notes": ["In 10²¹ V/m², Vzz comes out as −8.09 (asymmetry 0.52) at Pd. That isn't given as a value, since it's what is left of large parts that cancel, on which our codes have disagreed.", "At Ge, a coarser mesh of k-points may change the gradient by up to a quarter, or by 0.04 × 10²¹ V/m² where it is small."]}, "run_times": {"this_property": ["r²SCAN single point with electric field gradients (6 atoms, 16×16×16 k-mesh): 17 s on 16 vCPUs (AMD EPYC).", "r²SCAN single point with electric field gradients (6 atoms, 12×12×12 k-mesh): 24 s on 4 vCPUs (Intel Xeon).", "Together these used 6.1 vCPU-minutes."]}}